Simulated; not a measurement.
{"conductor": "W (bcc)", "boundary": "Σ9 (221)[1-10] symmetric tilt boundary", "disorientation_deg": 38.9, "guest": "Cl", "series": ["The resistance that guests add to the Σ9 (221)[1-10] symmetric tilt boundary of W (bcc)", "The resistance that Cl adds to conductors' grain boundaries"], "method": "Landauer transmission at zero bias between two semi-infinite perfect crystals, from plane-wave PAW DFT in our DFT code, in r²SCAN, PBEsol, LAK (the meta-GGA of Lebeda, Aschebrock and Kümmel) and PBEsol+SOC (with spin–orbit coupling), all on one structure. The junction's potential comes from a slab of 281 atoms, with about 15 Å or more of each crystal, k-points that span 38 Å or more, a Gaussian smearing of 0.1 eV and no search for lower electronic states. Each crystal's potential comes from a bulk run of its own. The plane waves fade out smoothly around 360 eV in r²SCAN, 390 eV in PBEsol, 570 eV in LAK and 390 eV in PBEsol+SOC. The conductance per area, G, is averaged over the electrons' energies at 300 K, with the atoms at rest, and is summed over 407 inequivalent k-points in r²SCAN, which the program refined. With G₁ and G₂ the perfect crystals' ballistic conductances, the specific resistance is 1/G − (1/G₁ + 1/G₂)/2, a formula that takes the arriving electrons' directions to be randomised. 1 fΩ m² is 10⁻¹⁵ Ω m². Those sizes and methods are of the cell with 1.11 guests per nm². The clean boundary has the same cutoffs, in its own repeat.", "structure_found_by": "The clean boundary is flat, ordered and at 0 K. 2,034 trials on interatomic potentials, ranked by the learned potential PET-MAD, proposed its forms. r²SCAN relaxed the best in a periodic bicrystal, whose boundaries are about 13 Å apart, and this is the lowest that ended soundly, or the simplest that ties with it. It was then set between two perfect crystals at r²SCAN's lattice, which were held at the offset of that bicrystal's grains, and r²SCAN relaxed the 20 Å between them again, in a slab with about 7 Å or more of each. At 1.11 guests per nm², a learned potential proposed the guest's sites, r²SCAN relaxed 7 of them, and the lowest sound one was taken. Every cell was relaxed as a bicrystal with guests at one of its two boundaries, whose grains could part and slide, and then between perfect crystals as the clean one was. The guests are an ordered array, and not a random one. The dilute guest had no moment over 0.1 μB, so no cell has spin.", "tests": "On 15 ordered grain boundaries in 11 conductors, 25 Å of each crystal in the slab changed the resistance by at most 0.5%. Relaxing a region about 10 Å thicker around each of those boundaries changed its resistance by at most 2%. As a second code, SIESTA with TBtrans repeated 200 of our smaller ordered boundaries in PBEsol, on the same structures and by the same formula. Of those, 95 had a guest, and 183 were drawn at random. It gave no result on 2 more. Our DFT code's whole resistance differed from SIESTA's by a median 1.3%, and by at most 20%. In seven null tests, in which the guest was the host's own atom in a shaken supercell, the resistance came within 1.5% of the clean boundary's, and our margin for a real change is twice that. Without the refined run, what the guests add in the main method moved by a median 0.2% of the clean boundary's resistance, and by at most 3%, in 51 cells of 19 cases. A null test at copper's coherent twin was then 3.6% off, so without that run the margin is 7% at a boundary that reflects under a tenth.", "lab_check": "We found no usable measurement of what a known amount of an impurity adds to a boundary's resistance. On elemental metals' clean boundaries this method missed its lab check, as in earlier studies, since real polycrystals resisted up to several times as much.", "the_dilute_site": {"about": "In r²SCAN, PBEsol and RPBE, on r²SCAN's structures, scaled to each method's lattice, at a fixed length and at 0 K. A negative energy favours the boundary over the guest's lowest site in the bulk. In 20 tests, twice the area moved such an energy by about 0.04 eV on average (3 to 6% of the mean size), and by 0.2 eV at most. The lab check above isn't of these energies.", "sort": "in place of W", "distance_from_the_boundary's_plane_A": 0.2, "segregation_energy_eV": {"r²SCAN": -3.49, "PBEsol": -3.09, "RPBE": -3.08}}, "by_coverage": [{"guests_per_nm2": 1.11, "guests'_spacing_along_their_rows_and_between_those_A": [7.1, 12.7], "doubts": ["Some of these results are doubtful; see the notes after them."], "results": {"r²SCAN": {"specific_resistance_fOhm_m2": 2.0, "conductance_per_fOhm_m2": 0.3129, "perfect_crystal's_ballistic_conductance_per_fOhm_m2": 0.833, "percent_of_channels_reflected": 62.4, "program's_estimate_of_the_k_sum's_error_in_the_conductance_percent": 0.8}, "PBEsol": {"specific_resistance_fOhm_m2": 1.8, "conductance_per_fOhm_m2": 0.3454, "perfect_crystal's_ballistic_conductance_per_fOhm_m2": 0.917, "percent_of_channels_reflected": 62.3, "program's_estimate_of_the_k_sum's_error_in_the_conductance_percent": 0.8}, "LAK": {"specific_resistance_fOhm_m2": 2.34, "conductance_per_fOhm_m2": 0.2687, "perfect_crystal's_ballistic_conductance_per_fOhm_m2": 0.724, "percent_of_channels_reflected": 62.9, "program's_estimate_of_the_k_sum's_error_in_the_conductance_percent": 0.8}, "PBEsol+SOC": {"specific_resistance_fOhm_m2": 2.02, "conductance_per_fOhm_m2": 0.3027, "perfect_crystal's_ballistic_conductance_per_fOhm_m2": 0.779, "percent_of_channels_reflected": 61.1, "program's_estimate_of_the_k_sum's_error_in_the_conductance_percent": 0.7}}, "clean_boundary's_specific_resistance_fOhm_m2": {"r²SCAN": 1.84, "PBEsol": 1.68, "LAK": 2.17, "PBEsol+SOC": 1.94}, "added_resistance_fOhm_m2": {"r²SCAN": 0.15, "PBEsol": 0.13, "LAK": 0.17, "PBEsol+SOC": 0.08}, "added_as_percent_of_the_clean": {"r²SCAN": 8, "PBEsol": 7, "LAK": 8, "PBEsol+SOC": 4}, "agreement": "All 4 methods with a value have it raise the resistance, by 4% to 8%.", "in_r²SCAN": {"guest's_neighbours_within_1.25_times_its_shortest_bonds_A": {"W": [2.4, 2.46, 2.47, 2.5, 2.71]}, "widening_over_the_clean_boundary_A": 0.0, "grains'_slide_from_the_start_A": 0.16, "largest_change_in_a_distance_under_3.5_A_from_the_start_A": 0.11, "guest's_Bader_charge_e": -0.82}, "notes_on_the_results": {"doubts": ["In r²SCAN and PBEsol and LAK and PBEsol+SOC this cell or the clean one lacks the second, refined self-consistent run, so their difference is less sure.", "In the transmission's longer slab r²SCAN leaves a force of 0.15 eV/Å on a relaxed atom."]}}], "the_boundary": {"about": "In r²SCAN, for the clean boundary in the periodic bicrystal. A bond joins atoms within 3.83 Å. An atom is disturbed if its neighbours lie, as a root mean square, over a tenth of the shortest bond from their places in either grain.", "lattice_constants_A": [3.169, 3.169, 3.169], "energy_J_m2": 2.921, "excess_volume_A3_per_A2": 0.24, "repeat's_area_A2": 90.4, "the_boundary's_plane_is": "no mirror or glide plane", "disturbed_atoms_per_nm2": 36.5, "net_bonds_missing_per_nm2": 7.7, "shortest_distances_A": {"bicrystal": {"W–W": 2.5}, "bulk": {"W–W": 2.74}}}, "structure_at_1.11_guests_per_nm2": {"guest's_place_among_the_atoms_between_counted_from_0": 57, "repeat_in_the_plane_A": [[11.2041, -6.7224, 0.0], [2.2408, 6.7224, 0.0]], "lower_crystal": {"fills_the_heights_below_A": 3.192, "vectors_A": [[-4.4816, 0.0, 0.0], [-2.2408, -6.7224, 0.0], [-2.2408, -1.4939, 0.5282]], "atoms_A": [["W", 7.944, -0.001, 6.625]]}, "atoms_between_A": [["W", 5.703, 2.239, 3.455], ["W", 1.219, 2.241, 3.459], ["W", 7.945, -4.486, 3.46], ["W", 3.462, 0.751, 3.984], ["W", 10.183, -5.972, 3.991], ["W", 7.945, 0.748, 3.989], ["W", 3.461, 5.981, 4.505], ["W", 10.184, -0.747, 4.515], ["W", 5.703, -0.743, 4.509], ["W", 12.422, -2.236, 5.044], ["W", 7.946, -2.24, 5.044], ["W", 5.704, 4.487, 5.036], ["W", 10.181, -3.731, 5.572], ["W", 7.945, 2.993, 5.56], ["W", 3.463, 2.998, 5.558], ["W", 10.184, 1.498, 6.105], ["W", 5.705, 1.5, 6.098], ["W", 1.219, 1.505, 6.101], ["W", 3.463, 0.009, 6.61], ["W", 7.944, -0.001, 6.623], ["W", 12.423, 0.003, 6.624], ["W", 3.462, 5.236, 7.142], ["W", 5.709, -1.498, 7.154], ["W", 10.181, -1.499, 7.164], ["W", 5.709, 3.739, 7.678], ["W", 12.421, -2.992, 7.693], ["W", 7.94, -3.001, 7.707], ["W", 3.463, 2.25, 8.198], ["W", 7.947, 2.242, 8.2], ["W", 10.18, -4.484, 8.219], ["W", 5.699, 0.752, 8.722], ["W", 1.227, 0.774, 8.717], ["W", 10.183, 0.746, 8.733], ["W", 3.485, -0.742, 9.247], ["W", 7.941, -0.79, 9.271], ["W", 12.416, -0.772, 9.27], ["W", 3.461, 4.507, 9.721], ["W", 5.695, -2.214, 9.787], ["W", 10.186, -2.288, 9.799], ["W", 5.694, 3.032, 10.351], ["W", 1.227, 2.993, 10.44], ["W", 7.945, -3.77, 10.473], ["W", 7.908, 1.498, 10.716], ["W", 3.492, 1.522, 10.781], ["W", 10.203, -5.268, 10.805], ["W", 1.305, -0.064, 11.276], ["W", 5.688, 0.041, 11.333], ["W", 10.141, -0.125, 11.337], ["W", 7.892, -1.447, 11.966], ["W", 3.494, -1.372, 12.035], ["W", 12.432, -1.308, 12.065], ["W", 3.477, 3.81, 12.239], ["W", 5.619, -2.974, 12.344], ["W", 10.181, -3.097, 12.465], ["W", 8.713, 1.25, 13.217], ["W", 0.397, 1.202, 13.266], ["W", 11.283, 1.262, 13.272], ["Cl", 6.251, 1.222, 13.467], ["W", 3.115, 1.653, 13.511], ["W", 7.788, -3.167, 14.039], ["W", 5.518, 3.487, 14.068], ["W", 12.375, -3.122, 14.059], ["W", 10.027, -1.413, 14.441], ["W", 3.33, 5.051, 14.59], ["W", 5.508, -1.743, 14.647], ["W", 3.269, -0.323, 15.17], ["W", 12.318, -0.263, 15.189], ["W", 7.711, -0.25, 15.208], ["W", 10.001, 1.292, 15.714], ["W", 5.429, 1.229, 15.721], ["W", 1.095, 1.271, 15.771], ["W", 10.023, -3.947, 16.023], ["W", 7.762, 2.755, 16.145], ["W", 3.295, 2.751, 16.185], ["W", 7.797, -2.471, 16.705], ["W", 12.24, -2.473, 16.725], ["W", 5.526, 4.221, 16.739], ["W", 10.011, -0.983, 17.223], ["W", 5.51, -1.008, 17.262], ["W", 3.294, 5.717, 17.267], ["W", 7.761, 0.516, 17.787], ["W", 12.254, 0.538, 17.783], ["W", 3.292, 0.498, 17.807], ["W", 10.017, 2.012, 18.298], ["W", 5.528, 1.993, 18.318], ["W", 1.045, 2.014, 18.315], ["W", 10.013, -3.223, 18.801], ["W", 5.532, -3.233, 18.819], ["W", 3.285, 3.494, 18.84], ["W", 7.773, -1.732, 19.347], ["W", 12.247, -1.726, 19.356], ["W", 3.287, -1.742, 19.371], ["W", 10.012, -0.233, 19.879], ["W", 5.53, -0.244, 19.899], ["W", 1.043, -0.236, 19.896], ["W", 7.775, 1.257, 20.418], ["W", 10.011, -5.454, 20.408], ["W", 3.286, 1.259, 20.422], ["W", 7.773, -3.968, 20.941], ["W", 1.044, 2.757, 20.949], ["W", 5.533, 2.752, 20.954], ["W", 10.008, -2.475, 21.467], ["W", 3.285, 4.244, 21.48], ["W", 5.534, -2.48, 21.475], ["W", 12.249, -0.983, 22.002], ["W", 3.288, -0.985, 22.008], ["W", 7.774, -0.985, 21.999], ["W", 1.045, 0.509, 22.53], ["W", 5.53, 0.508, 22.531], ["W", 10.013, 0.51, 22.524], ["W", 3.288, 1.997, 23.057], ["W", 7.773, 1.996, 23.053], ["W", 10.009, -4.723, 23.052]], "upper_crystal": {"fills_the_heights_above_A": 23.323, "vectors_A": [[4.4816, 0.0, 0.0], [2.2408, 6.7224, 0.0], [2.2408, 1.4939, 0.5282]], "atoms_A": [["W", 5.529, -0.243, 19.89]]}}, "run_times": ["r²SCAN relaxation between two leads, in our DFT code (191 atoms): 28 s on one H200.", "r²SCAN relaxation of a bicrystal and its third vector, in our DFT code (148 atoms): 18 s on one H100.", "r²SCAN relaxation of a bicrystal and its third vector, in our DFT code (148 atoms): 295 s on 32 vCPUs (AMD EPYC 9755).", "r²SCAN relaxation between two leads, in our DFT code (191 atoms): 32 s on one H100.", "r²SCAN transmission in our DFT code, 2 runs (281 atoms): 494 to 526 s each on one H100.", "PBEsol transmission in our DFT code, 2 runs (281 atoms): 509 to 559 s each on one H100.", "LAK transmission in our DFT code, 2 runs (281 atoms): 559 to 589 s each on one H100.", "PBEsol+SOC transmission in our DFT code, 2 runs (281 atoms): 6,673 to 7,000 s each on one H100.", "LAK transmission in our DFT code, in which at least one calculation stopped for want of memory (281 atoms): 864 s on 32 vCPUs (AMD EPYC)."]}